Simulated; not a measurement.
{"material": "amorphous SiO₂/largely crystalline HfO₂ with an oxide layer of 75% Nb and 25% Y", "family": "dipole layers between amorphous silica and largely crystalline hafnia", "design": {"dopant": "Y", "codopant": "Nb", "share": 75}, "added_cations_1e14_per_cm2": {"Nb": 5.44, "Y": 1.81}, "method": "Learned potentials made this structure. NEP89 quenched the two films, and PET-MAD relaxed them, and then, with every mass set to 25 u, melted the middle of the stack at 5000 K, held it at 3200 K for 4.5 ps, cooled it to 1400 K in 9 ps and then to 100 K, and relaxed it. r²SCAN at 500 eV (PAW, Γ point, dipole correction) then relaxed it for up to 12 steps, towards 0.12 eV/Å. Atoms tagged 0 stayed where the potentials put them, and those tagged 2 moved as one body. The undoped stacks' and crystalline oxides' values were calculated beforehand in the DFT code, with the same PAW files. A threshold shift is the vacuum step of a blank, which is the same stack with a layer of HfO₂, less this stack's.", "check_against_measurements": "This method missed its check: for six elements, differences between mean shifts were 0.32 V off, where 0.25 was allowed and predicting no change gives 0.44. That supports a large change's direction, and not its size. The other quantities are unchecked. No measured shift was compared for Nb. Measured with Y alone, in other stacks: −0.14 V for 0.1 nm of its oxide, and −0.22 V for 0.7 nm (Zheng et al., IEEE Transactions on Electron Devices, 2022).", "limits": "There is no silicon channel, gate metal or fixed charge, and the layer was put at the interface by hand. The potentials have no explicit long-range electrostatics. PET-MAD's energies favour large dipoles more than r²SCAN's do, so it probably exaggerates differences between layers. The slab's free faces can set its gap. The melt's height is fixed by an assumed volume for each oxide, which the added thickness mostly repeats.", "note": "This is one small glass. Its step scatters from glass to glass by 0.6 to 1.2 V, depending on the layer, so only the mean of many is a prediction. A state's shares are as the DFT code divides it among the atoms, and another division would give other shares.", "zero_of_the_shifts": "The blank only adds HfO₂ to HfO₂, which should shift nothing, yet its vacuum step lies 0.26 ± 0.05 V from that of the stack with no layer, for an unknown cause. So the zero of these shifts is unsure by about that much, and those from the blank were mostly more negative than the measured ones. This layer's mean shift is negative from the blank and positive from the stack with no layer, so the calculation doesn't show which way it moves a threshold.", "threshold_shift_of_all_cells_V": {"mean": -0.268, "standard_error": 0.062, "cells": 126, "mean_from_the_stack_with_no_layer": 0.007}, "r2SCAN": {"vacuum_step_hafnia_less_silica_eV": -0.99, "slab_gap_eV": 3.449, "highest_filled_state_shares": {"Si": 0.0, "O": 0.95, "Hf": 0.05, "Y": 0.0, "Nb": 0.0}, "lowest_empty_state_shares": {"Si": 0.0, "O": 0.31, "Hf": 0.03, "Y": 0.01, "Nb": 0.65}, "threshold_shift_V": 0.028, "largest_force_left_eV_per_angstrom": 0.076, "dopants": {"Nb": {"effective_coordination_number": 4.81, "oxygen_bond_angstrom": 1.927, "share_of_its_oxygens_on_Si": 0.11, "share_of_its_oxygens_on_Hf": 0.7}, "Y": {"effective_coordination_number": 5.41, "oxygen_bond_angstrom": 2.268, "share_of_its_oxygens_on_Si": 0.08, "share_of_its_oxygens_on_Hf": 0.67}}, "Si_O_Si_bridges": 46, "oxygens_on_one_Si": 4, "O_O_bonds": 0}, "structure_from_the_learned_potentials": {"cell_angstrom": [10.5, 10.5, 29.0], "elements": "Si O Si O O Si Si O Si O O O O Si O Si O O O O Si O Si O O Si Si Si O O O O Si O O Si O O O Si O O O Si O Si O O O O O O O Si Si O O O O O O O Si Si Si O Si O O Si O O Hf Hf Hf Hf Hf O O O Hf Hf O Hf Hf O O O O O O Hf O O O O O O Hf Hf O Hf O O O O O O Hf O O O Hf O Hf O Hf Hf O O O O O Hf O Hf O O O O O Hf Hf O Hf Hf O O O O O O O O O O O Y O O O O Nb Y O O O Nb O O Nb Nb O O O O Nb O Nb O", "tags": "11110010100100000000010111100001010100101010001010110011000111111111001122212222211122112112121211111212111212122212112122121212122112212111212211111111111111111111111111", "positions_angstrom": [[7.097, 4.757, 8.962], [3.602, 0.525, 11.722], [0.262, 1.489, 11.046], [10.25, 0.157, 11.9], [0.617, 8.298, 5.52], [5.634, 7.336, 8.2], [5.076, 4.398, 11.231], [6.863, 6.361, 8.65], [9.782, 9.164, 11.375], [8.092, 10.269, 7.596], [0.619, 5.64, 5.656], [4.734, 7.774, 9.444], [3.835, 1.949, 5.03], [0.667, 4.243, 6.486], [4.625, 6.351, 7.374], [8.202, 0.136, 6.002], [4.425, 3.103, 7.271], [7.179, 9.641, 5.19], [0.771, 4.534, 8.084], [8.822, 2.155, 8.23], [4.677, 1.736, 8.109], [5.755, 4.176, 9.736], [8.435, 2.931, 6.863], [2.696, 9.797, 9.582], [3.911, 3.32, 11.497], [3.749, 6.96, 10.476], [3.233, 1.965, 11.004], [1.352, 7.004, 6.116], [7.817, 1.752, 5.879], [5.42, 7.312, 5.028], [9.778, 3.491, 6.163], [0.131, 8.961, 9.998], [3.579, 0.453, 5.672], [7.839, 0.667, 10.212], [2.006, 3.444, 6.053], [3.87, 9.709, 10.788], [9.753, 10.49, 5.521], [1.272, 7.04, 7.749], [3.441, 8.267, 11.439], [5.799, 8.831, 5.594], [5.541, 9.842, 10.67], [2.869, 7.014, 5.567], [1.686, 2.152, 11.418], [7.788, 0.97, 8.644], [6.238, 1.427, 8.433], [0.658, 9.84, 6.018], [8.196, 4.534, 10.182], [2.009, 0.063, 5.463], [0.27, 6.225, 10.136], [0.725, 9.852, 7.626], [5.251, 4.607, 15.684], [8.139, 8.994, 11.34], [3.978, 0.544, 7.25], [3.627, 3.347, 5.875], [0.339, 6.395, 11.764], [0.55, 0.956, 9.543], [5.976, 8.555, 7.187], [4.214, 4.76, 5.276], [7.401, 4.099, 7.386], [1.801, 6.39, 12.436], [10.125, 7.827, 12.267], [3.78, 1.81, 9.472], [8.92, 4.006, 11.596], [1.25, 5.912, 8.904], [7.03, 10.204, 11.253], [4.582, 5.927, 11.336], [1.108, 9.983, 9.172], [9.826, 5.218, 12.208], [4.566, 9.791, 5.112], [4.319, 6.324, 5.772], [9.722, 2.693, 11.116], [2.71, 6.06, 9.613], [6.912, 4.341, 22.44], [9.5, 2.588, 23.539], [4.249, 9.59, 23.531], [8.718, 3.599, 17.549], [9.502, 9.588, 23.536], [8.353, 0.842, 23.964], [5.503, 6.089, 21.956], [2.781, 6.09, 22.151], [1.666, 4.341, 22.442], [5.431, 5.998, 19.672], [2.371, 5.207, 15.588], [5.736, 2.675, 19.858], [9.499, 6.087, 23.538], [5.543, 4.344, 23.915], [1.435, 4.435, 20.357], [6.666, 4.423, 20.356], [0.293, 7.843, 23.905], [4.174, 7.652, 20.128], [9.424, 1.766, 17.722], [1.666, 7.842, 22.435], [9.626, 7.223, 16.856], [8.351, 4.341, 23.966], [1.441, 9.396, 18.395], [0.292, 4.336, 23.912], [3.864, 1.02, 16.396], [10.402, 4.227, 16.59], [0.113, 5.984, 19.86], [0.038, 9.425, 19.85], [2.346, 2.681, 17.775], [6.915, 7.836, 22.436], [4.735, 10.083, 14.398], [2.779, 2.593, 22.155], [9.438, 9.614, 17.881], [9.152, 0.427, 20.046], [2.123, 9.232, 13.96], [0.254, 2.583, 21.956], [2.546, 2.931, 19.694], [8.033, 6.087, 22.145], [3.993, 9.489, 18.405], [5.5, 2.599, 21.955], [6.916, 0.841, 22.437], [2.778, 9.592, 22.143], [5.468, 9.392, 19.832], [5.542, 0.842, 23.904], [5.507, 6.538, 16.112], [2.812, 7.741, 18.643], [8.353, 7.834, 23.964], [4.243, 4.156, 19.616], [8.028, 2.593, 22.15], [3.102, 7.845, 23.962], [1.702, 1.006, 20.028], [4.249, 2.592, 23.541], [4.147, 1.519, 19.36], [1.663, 0.841, 22.437], [7.288, 0.458, 15.908], [3.102, 0.839, 23.962], [9.442, 7.734, 19.679], [0.251, 9.592, 21.951], [5.543, 7.841, 23.908], [2.727, 0.564, 18.047], [2.326, 7.261, 14.217], [3.102, 4.344, 23.972], [4.251, 6.092, 23.541], [7.951, 7.73, 18.097], [5.502, 9.587, 21.948], [6.569, 0.75, 20.271], [5.638, 2.427, 14.519], [7.112, 7.867, 16.223], [0.258, 6.086, 21.958], [4.27, 6.566, 17.817], [0.293, 0.836, 23.91], [8.025, 9.588, 22.154], [1.38, 6.191, 18.268], [9.777, 9.294, 15.012], [7.876, 3.734, 15.773], [8.735, 7.366, 14.717], [9.265, 4.903, 18.98], [6.69, 7.762, 20.173], [1.502, 0.164, 16.243], [5.922, 4.297, 12.562], [0.269, 9.177, 16.49], [3.546, 3.244, 15.807], [4.173, 7.222, 14.847], [1.734, 7.866, 16.309], [7.11, 2.425, 18.383], [2.958, 0.242, 14.781], [8.191, 3.569, 12.982], [7.019, 6.008, 14.437], [6.813, 4.139, 14.26], [6.26, 0.681, 14.499], [6.989, 0.343, 12.737], [6.759, 6.092, 18.092], [2.681, 1.914, 14.188], [1.447, 7.802, 20.33], [8.117, 0.68, 18.564], [6.942, 9.552, 18.398], [0.797, 5.782, 16.388], [0.281, 6.504, 14.673]]}, "structure_after_r2SCAN": {"cell_angstrom": [10.5, 10.5, 29.0], "elements": "Si O Si O O Si Si O Si O O O O Si O Si O O O O Si O Si O O Si Si Si O O O O Si O O Si O O O Si O O O Si O Si O O O O O O O Si Si O O O O O O O Si Si Si O Si O O Si O O Hf Hf Hf Hf Hf O O O Hf Hf O Hf Hf O O O O O O Hf O O O O O O Hf Hf O Hf O O O O O O Hf O O O Hf O Hf O Hf Hf O O O O O Hf O Hf O O O O O Hf Hf O Hf Hf O O O O O O O O O O O Y O O O O Nb Y O O O Nb O O Nb Nb O O O O Nb O Nb O", "tags": "11110010100100000000010111100001010100101010001010110011000111111111001122212222211122112112121211111212111212122212112122121212122112212111212211111111111111111111111111", "positions_angstrom": [[7.087, 4.753, 8.92], [3.679, 0.455, 11.708], [0.329, 1.473, 10.968], [10.26, 0.151, 11.798], [0.617, 8.298, 5.52], [5.634, 7.336, 8.2], [5.1, 4.352, 11.126], [6.863, 6.361, 8.65], [9.871, 9.135, 11.281], [8.092, 10.269, 7.596], [0.619, 5.64, 5.656], [4.717, 7.756, 9.445], [3.835, 1.949, 5.03], [0.667, 4.243, 6.486], [4.625, 6.351, 7.374], [8.202, 0.136, 6.002], [4.425, 3.103, 7.271], [7.179, 9.641, 5.19], [0.771, 4.534, 8.084], [8.822, 2.155, 8.23], [4.677, 1.736, 8.109], [5.721, 4.157, 9.616], [8.435, 2.931, 6.863], [2.807, 9.743, 9.544], [3.933, 3.298, 11.472], [3.728, 6.9, 10.469], [3.284, 1.915, 11.017], [1.352, 7.004, 6.116], [7.817, 1.752, 5.879], [5.42, 7.312, 5.028], [9.778, 3.491, 6.163], [0.286, 8.92, 9.966], [3.579, 0.453, 5.672], [7.855, 0.682, 10.216], [2.006, 3.444, 6.053], [3.966, 9.636, 10.758], [9.753, 10.49, 5.521], [1.272, 7.04, 7.749], [3.497, 8.217, 11.454], [5.799, 8.831, 5.594], [5.633, 9.775, 10.686], [2.869, 7.014, 5.567], [1.744, 2.069, 11.437], [7.788, 0.97, 8.644], [6.238, 1.427, 8.433], [0.658, 9.84, 6.018], [8.19, 4.504, 10.108], [2.009, 0.063, 5.463], [0.23, 6.205, 10.052], [0.725, 9.852, 7.626], [5.395, 4.49, 15.35], [8.244, 8.92, 11.162], [3.978, 0.544, 7.25], [3.627, 3.347, 5.875], [0.373, 6.339, 11.668], [0.686, 0.937, 9.488], [5.976, 8.555, 7.187], [4.214, 4.76, 5.276], [7.401, 4.099, 7.386], [1.91, 6.308, 12.131], [10.195, 7.789, 12.171], [3.806, 1.769, 9.481], [8.983, 3.95, 11.456], [1.259, 5.896, 8.873], [7.134, 10.126, 11.227], [4.603, 5.873, 11.299], [1.226, 9.959, 9.136], [9.811, 5.204, 12.13], [4.566, 9.791, 5.112], [4.319, 6.324, 5.772], [9.872, 2.736, 10.887], [2.73, 6.01, 9.55], [7.078, 4.214, 21.993], [9.665, 2.461, 23.092], [4.415, 9.464, 23.085], [8.98, 3.477, 17.211], [9.667, 9.461, 23.089], [8.518, 0.715, 23.517], [5.669, 5.962, 21.509], [2.947, 5.963, 21.704], [1.831, 4.214, 21.996], [5.608, 5.872, 19.236], [2.557, 5.181, 15.157], [5.901, 2.556, 19.425], [9.664, 5.96, 23.091], [5.709, 4.217, 23.468], [1.604, 4.326, 19.914], [6.832, 4.303, 19.906], [0.458, 7.716, 23.458], [4.358, 7.528, 19.696], [9.656, 1.647, 17.348], [1.831, 7.715, 21.988], [9.843, 7.11, 16.425], [8.517, 4.214, 23.52], [1.628, 9.273, 17.939], [0.458, 4.21, 23.466], [4.065, 0.955, 16.023], [10.587, 4.121, 16.121], [0.332, 5.917, 19.437], [0.223, 9.37, 19.397], [2.446, 2.571, 17.378], [7.08, 7.709, 21.99], [4.9, 9.938, 14.179], [2.944, 2.466, 21.708], [9.649, 9.503, 17.406], [9.279, 0.266, 19.565], [2.238, 9.188, 13.662], [0.42, 2.456, 21.51], [2.708, 2.816, 19.28], [8.199, 5.96, 21.698], [4.189, 9.381, 17.976], [5.666, 2.472, 21.509], [7.082, 0.714, 21.99], [2.944, 9.465, 21.697], [5.662, 9.242, 19.401], [5.707, 0.716, 23.457], [5.739, 6.444, 15.73], [3.0, 7.634, 18.206], [8.518, 7.707, 23.517], [4.4, 4.041, 19.172], [8.194, 2.466, 21.703], [3.268, 7.718, 23.515], [1.859, 0.839, 19.607], [4.415, 2.466, 23.094], [4.296, 1.429, 18.92], [1.829, 0.714, 21.99], [7.446, 0.425, 15.95], [3.268, 0.712, 23.516], [9.648, 7.653, 19.234], [0.417, 9.465, 21.504], [5.709, 7.714, 23.461], [2.903, 0.44, 17.65], [2.568, 7.212, 13.884], [3.267, 4.217, 23.525], [4.416, 5.965, 23.094], [8.171, 7.596, 17.693], [5.667, 9.46, 21.502], [6.707, 0.628, 19.805], [5.835, 2.235, 14.269], [7.318, 7.819, 15.811], [0.424, 5.959, 21.511], [4.46, 6.452, 17.395], [0.458, 0.709, 23.464], [8.191, 9.461, 21.708], [1.586, 6.078, 17.834], [9.9, 9.223, 14.616], [8.034, 3.578, 15.511], [8.911, 7.256, 14.299], [9.456, 4.87, 18.567], [6.874, 7.598, 19.763], [1.698, 0.104, 15.848], [6.089, 4.19, 12.33], [0.466, 9.084, 16.038], [3.636, 3.196, 15.494], [4.421, 7.155, 14.455], [1.963, 7.764, 15.909], [7.325, 2.357, 17.991], [3.12, 0.204, 14.397], [8.317, 3.347, 12.795], [7.222, 5.849, 14.168], [6.948, 3.979, 14.043], [6.41, 0.511, 14.477], [7.198, 0.136, 12.761], [6.944, 5.993, 17.639], [2.826, 1.91, 13.893], [1.643, 7.691, 19.884], [8.242, 0.578, 18.062], [7.152, 9.366, 18.028], [0.959, 5.698, 15.978], [0.486, 6.462, 14.275]]}, "run_times": ["melt and quench of 2 cells with the learned potential PET-MAD, 64 runs (170 atoms): 3,307 to 7,091 s each on 4 vCPUs (AMD EPYC, Intel Xeon).", "r²SCAN relaxation, 127 runs (170 atoms): 112 to 1,051 s each on 16 vCPUs (AMD EPYC, Intel Xeon).", "HSE06 single point, 4 runs (170 atoms): 429 to 949 s each on 16 vCPUs (AMD EPYC, Intel Xeon)."]}